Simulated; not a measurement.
{"formula": "Hf4AlP", "space_group": "I422", "property": "optical response and colour of a metal", "method": {"name": "r²SCAN", "program": "dft", "known_error": "In our tests on 21 metals, its reflectance near 633 nm missed the measured one by 4 percentage points in the median, but by 19 to 28 in copper, TiN and AuAl₂, and in an earlier test by 38 in VN."}, "notes": ["The spectrum is that of independent particles, without local fields or spin–orbit coupling. The free electrons' damping isn't calculated, but taken as 0.1 eV. The transitions between bands are smeared by 0.1 eV, and their lifetimes, which would smooth peaks and dips, are left out.", "A reflectance is a flat surface's at normal incidence, and the colour is that of its mirror reflection in daylight. They and ε are means over polarisations. The film is free-standing and has that mean ε, and the sunlight is AM1.5G. The sphere is far smaller than the wavelength, and a value for a range is a mean over photon energy.", "The lowest plasmon is taken as the first energy at which ε₁ rises through zero with an ε₂ under 2, or under 5 if that zero is sharp. The strongest peak of energy loss can lie far higher. Over 8 eV ε₁ often grazes zero, so the plasmon can be many eV wide, and another zero could have counted. Its energy hasn't been tested against measurement."], "values": {"unscreened_plasma_energy_of_free_electrons_eV": 2.87, "least_unscreened_plasma_energy_over_polarisations_eV": 2.54, "polarisation_of_plasmon_and_onset": "along c", "lowest_plasmon_eV": 18.61, "interband_onset_eV": null, "reflectance_percent": {"450 nm": 47, "550 nm": 49, "633 nm": 49, "650 nm": 49}, "permittivity_at_633_nm": {"ε1": 5.9, "ε2": 18}, "interband_ε2": {"0.5 eV": 55, "0.75 eV": 33, "1 eV": 34, "1.25 eV": 23, "1.5 eV": 19, "2 eV": 18, "3 eV": 15, "5 eV": 8.6}, "colour_CIELAB": {"L*": 75, "a*": -1, "b*": 2, "C*": 3}, "sunlight_absorbed_by_an_opaque_piece_percent": 47, "daylight_through_a_10_nm_film_percent": 25, "width_of_hyperbolic_range_eV": 0.0, "absorption_of_a_small_sphere_in_water_um2_per_um3": {"400 to 700 nm": 14, "700 to 1350 nm": 5.2}, "mean_interband_ε2_from_800_to_2500_nm": 31}, "structure": {"cell": {"a": 6.59, "c": 5.182}, "sites": [["Hf", "8j", 0.1551, 0.6551, 0.25], ["Al", "2a", 0, 0, 0], ["P", "2b", 0, 0, 0.5]], "relaxed_in": "r²SCAN", "starting_structure": "a calculated one, made by putting other elements into a structure from the Materials Project or the Crystallography Open Database and relaxing it with the learned potential PET-OMat"}, "ground_state": {"method": "r²SCAN", "program": "dft", "energy_above_hull_meV_per_atom": 0, "magnetic_order": "none"}, "notes_on_the_results": {"notes": ["The free electrons' plasma energy is 2.87 eV (2.5 across c and 3.4 along c). The plasmon is given for light polarised along c, where the crystal conducts best. That polarisation's ε₁ first rises through zero at 1.90 eV, but with an ε₂ of 15 that is too damped to count as a plasmon. The lowest zero that is sharp, or has little loss, is the plasmon at 18.61 eV.", "Up to 8 eV, the mean ε₂ of the transitions between bands has a local peak of 11 at 6.4 eV. For light polarised along c, the ε₂ of the transitions between bands is already over 1 at 0.3 eV, the lowest energy that is looked at, so no onset is given. A clear window, in which it stays under 1 just above the plasmon, is looked for only where the plasmon lies under 5 eV.", "The absorption of a small sphere of it in water has no strong, clear peak between 0.5 and 5 eV, but rises to 48 μm² per μm³ by 5 eV. The sphere's plasmon needs ε₁ near −3.5 and a small ε₂.", "From 0.42 eV to 1.90 eV, ε₁ is negative for one polarisation and positive for another, and that is the widest of several such stretches. But to count as hyperbolic it has to be larger in size than ε₂ in both, and no such range is 0.05 eV wide. Within that stretch it comes nearest at 0.76 eV, where ε is 16 + 30i across c and −27 + 43i along c."]}, "run_times": {"this_property": ["r²SCAN single point with independent-particle optics (6 atoms, 9×9×9 k-mesh, 111 bands, k·p interpolation between the k-points): 83 s on 4 vCPUs (AMD EPYC)."]}}